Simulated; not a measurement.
{"formula": "Li2MgUTe4", "space_group": "P2/m", "property": "band gap", "method": {"name": "HSE06, without phonons or spin–orbit coupling", "program": "dft", "known_error": "We have no test on such magnets, and in our tests on four magnetic dioxides of actinides HSE06 missed the measured gap by 0.3 eV on average."}, "notes": ["Whether the gap is direct is judged in the zone of the magnetic cell, which is twice as large as the crystal's primitive cell and folds its bands.", "HSE06 with spin–orbit coupling isn't set up here for magnets.", "Spin–orbit coupling, which is left out, splits a partly filled f shell, and may change this gap markedly.", "The remaining notes are on the crystal's structure and ground state.", "A partly filled 5f shell has several states in r²SCAN, and a calculation can end in one that is up to 0.1 eV per atom above the lowest, with another gap and another ranking of the magnetic orders. In our tests, r²SCAN's volumes for metals with moments on uranium ran from 4% too small to 7% too large.", "DFT can miss strong correlation in the 5f bands of uranium, so the real states at the Fermi level may be quite different.", "r²SCAN+rVV10 can give a metal moments that are too large, or that the real one lacks, and can choose the wrong order."], "caution": "The crystal's structure or ground state is in some doubt; see the notes after the results.", "values": {"band_gap_eV": 1.61, "gap_type": "indirect", "least_direct_gap_eV": 1.64, "band_gap_with_spin_orbit_eV": null}, "structure": {"cell": {"a": 7.319, "b": 4.307, "c": 7.395, "beta": 109.45}, "sites": [["Li", "1a", 0, 0, 0], ["Li", "1e", 0.5, 0.5, 0], ["Mg", "1f", 0, 0.5, 0.5], ["U", "1g", 0.5, 0, 0.5], ["Te", "2m", 0.2408, 0, 0.7442], ["Te", "2n", 0.2454, 0.5, 0.242]], "relaxed_in": "r²SCAN+rVV10", "starting_structure": "a calculated one from the Alexandria database"}, "ground_state": {"method": "r²SCAN+rVV10", "program": "dft", "energy_above_hull_meV_per_atom": 42, "band_gap_eV": 0.0, "band_gap_with_spin_orbit_eV": 0.0, "magnetic_order": "antiferromagnetic", "kind_of_order_is_decided_in_this_method": false}, "notes_on_the_results": {"notes": ["The structure was relaxed as a metal's, since r²SCAN+rVV10 leaves it no gap.", "The remaining notes are on the crystal's structure and ground state.", "The ground state's moments on uranium are the spins alone, without the orbital moments that spin–orbit coupling brings. The real moments on uranium, and their order, may be quite different, and in many such metals they vanish.", "The magnetic order is undecided, since the lowest states are too close to rank with confidence."]}, "run_times": {"this_property": ["HSE06 single point with band energies, 2 runs (16 atoms, 40 k-points, bands at 7 k-points, spin-polarised): 24 to 43 min each on 32 vCPUs (Intel Xeon).", "PBEsol+U single point, 2 runs (16 atoms, 6 k-points, spin-polarised): 34 to 49 s each on 4 vCPUs.", "PBEsol+U search for the lowest filling of the orbitals (16 atoms, 6 k-points, spin-polarised, light settings): 3.5 min on 4 vCPUs (AMD EPYC).", "Together these used 36 vCPU-hours."]}}